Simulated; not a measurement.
{"formula": "HfZr2Ir2PdAl3", "space_group": "Amm2", "property": "optical response and colour of a metal", "method": {"name": "r²SCAN", "program": "dft", "known_error": "In our tests on 21 metals, its reflectance near 633 nm missed the measured one by 4 percentage points in the median, but by 19 to 28 in copper, TiN and AuAl₂, and in an earlier test by 38 in VN."}, "notes": ["The spectrum is that of independent particles, without local fields or spin–orbit coupling. The free electrons' damping isn't calculated, but taken as 0.1 eV. The transitions between bands are smeared by 0.1 eV, and their lifetimes, which would smooth peaks and dips, are left out.", "A reflectance is a flat surface's at normal incidence, and the colour is that of its mirror reflection in daylight. They and ε are means over polarisations. The film is free-standing and has that mean ε, and the sunlight is AM1.5G. The sphere is far smaller than the wavelength, and a value for a range is a mean over photon energy.", "The lowest plasmon is taken as the first energy at which ε₁ rises through zero with an ε₂ under 2, or under 5 if that zero is sharp. The strongest peak of energy loss can lie far higher. Over 8 eV ε₁ often grazes zero, so the plasmon can be many eV wide, and another zero could have counted. Its energy hasn't been tested against measurement."], "structure": {"cell": {"a": 3.458, "b": 12.462, "c": 7.223}, "sites": [["Hf", "2a", 0, 0, 0], ["Zr", "4d", 0, 0.2036, 0.3889], ["Ir", "4e", 0.5, 0.1655, 0.0921], ["Pd", "2a", 0, 0, 0.5944], ["Al", "2b", 0.5, 0, 0.3318], ["Al", "4e", 0.5, 0.1301, 0.7241]], "relaxed_in": "r²SCAN", "starting_structure": "a calculated one from the Open Quantum Materials Database"}, "values": {"unscreened_plasma_energy_of_free_electrons_eV": 3.73, "least_unscreened_plasma_energy_over_polarisations_eV": 1.84, "polarisation_of_plasmon_and_onset": "along a", "lowest_plasmon_eV": 17.08, "interband_onset_eV": null, "reflectance_percent": {"450 nm": 53, "550 nm": 55, "633 nm": 55, "650 nm": 55}, "permittivity_at_633_nm": {"ε1": 5.6, "ε2": 27}, "interband_ε2": {"0.5 eV": 49, "0.75 eV": 21, "1 eV": 22, "1.25 eV": 27, "1.5 eV": 27, "2 eV": 26, "3 eV": 14, "5 eV": 10}, "colour_CIELAB": {"L*": 79, "a*": -3, "b*": 2, "C*": 3}, "sunlight_absorbed_by_an_opaque_piece_percent": 44, "daylight_through_a_10_nm_film_percent": 17, "width_of_hyperbolic_range_eV": 0.08, "absorption_of_a_small_sphere_in_water_um2_per_um3": {"400 to 700 nm": 13, "700 to 1350 nm": 4.5}, "mean_interband_ε2_from_800_to_2500_nm": 27}, "ground_state": {"method": "r²SCAN", "program": "dft", "energy_above_hull_meV_per_atom": 12, "magnetic_order": "none"}, "notes_on_the_results": {"notes": ["The free electrons' plasma energy is 3.73 eV (5.9 along a, 1.8 along b and 1.9 along c). The plasmon is given for light polarised along a, where the crystal conducts best. That polarisation's ε₁ first rises through zero at 1.32 eV, but with an ε₂ of 14 that is too damped to count as a plasmon. The lowest zero that is sharp, or has little loss, is the plasmon at 17.08 eV.", "Up to 8 eV, the mean ε₂ of the transitions between bands has local peaks of 51 at 0.4 eV and 29 at 1.4 eV. For light polarised along a, the ε₂ of the transitions between bands is already over 1 at 0.3 eV, the lowest energy that is looked at, so no onset is given. A clear window, in which it stays under 1 just above the plasmon, is looked for only where the plasmon lies under 5 eV.", "At 633 nm, depending on the polarisation, it reflects 53% along a, 58% along b and 56% along c, a contrast of 5 points.", "The absorption of a small sphere of it in water has no strong, clear peak between 0.5 and 5 eV, but rises to 50 μm² per μm³ by 5 eV. The sphere's plasmon needs ε₁ near −3.5 and a small ε₂.", "From 0.87 eV to 0.95 eV the crystal is hyperbolic: ε₁ is negative for one polarisation and positive for another, and in both larger in size than ε₂. The loss matters least at 0.92 eV, where ε is −19 + 15i along a, 25 + 24i along b and 25 + 23i along c. Its lower end is set by the positive ε₁, and just beyond it ε is 21 + 22i along c. Its upper end is set by the negative ε₁, and just beyond it ε is −16 + 17i along a."]}, "run_times": {"this_property": ["r²SCAN single point with independent-particle optics (9 atoms, 396 k-points, 77 empty bands, k·p interpolation between the k-points): 60 min on 4 vCPUs (AMD EPYC)."]}}